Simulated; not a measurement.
{"material": "HfO2 with La on 12.5% of the cation sites and Nb on 12.5% of the cation sites, stress-free", "series": ["Fluorite oxides with 4 La on cation sites and 4 Nb on cation sites, in a cell of 32 formula units, stress-free: the host changes", "HfO2 with 4 X on cation sites and 4 Nb on cation sites, in a cell of 32 formula units, stress-free: the element X changes", "HfO2 with n La on cation sites and n Nb on cation sites, in a cell of 32 formula units, stress-free: the number n changes"], "method": "Plane-wave PAW DFT in our DFT code, with static nuclei, in a neutral periodic cell of 32 formula units, Hf24La4Nb4O64. Structures were searched with the learned potential PET-MAD, which also proposed the steps, and relaxed on r²SCAN+rVV10's forces at the k-point (¼, ¼, ¼). Values in r²SCAN, PBEsol and LDA are each relaxed again in that functional, on its own lattice, and HSE06's are single points on the r²SCAN+rVV10 structures. Energies, gaps and charges are taken on four k-points that include Γ, after a search for lower electronic states, which also tries spin in the main method, and in the others if the gap is narrow. A gap is between the last filled and the first empty level there, a defect's included. The smooth cutoff is centred at 570 eV, or 510 eV in HSE06. The cell's edges are free and its angles held, but for the monoclinic phase's own. The polar phase's long axis is a, its polar and spacer layers alternate along b, and its polar axis is c. Space groups are those of the pure oxides. Each phase was tested for a plateau by relaxing its atoms further, towards 0.001 eV/Å, and then its cell if they moved, and any fall of over 0.5 meV per formula unit was kept. The cations are in one fixed quasi-random arrangement. Coordinations are Hoppe's effective ones, with their weighted bond lengths. The search for the tetragonal phase leans against forms in which Hf and Zr lose their eighth bond, and of two searches for a sevenfold phase, one that keeps it whole is preferred to one that half collapses. Two cells' levels are lined up by the mean electrostatic potential at their O atoms. There is no vibrational, surface or interface energy.", "known_errors": ["The checks against measurements give mean differences, for r²SCAN+rVV10 unless another method is named. Our marks were set beforehand. A value's is in brackets, and changes between compositions or stresses have to be within 50% of their size, with 80% going the right way.", "The polar phase's lattice constants, against measured ones of HfO2 with Ce, Y or Zr and of ZrO2: 0.6% off on 16 values (mark 1%). This met our marks.", "The HSE06 gap, against a film of Hf0.5Zr0.5O2: 6% too high on 1 value (mark 10%). This met our marks.", "The tetragonal phase's energy over the monoclinic's at 0 K, against the heats of that change in hot HfO2 and ZrO2: 28% too high on 2 values (mark 30%); the change is 98% off. This missed our marks.", "Whether the dopants with which one lab found a high remanent polarisation (Y, La, Sr, Ba, Nd, Sm and Er) favour polar over monoclinic HfO2, at 6.25%, more than those with a low one (Al, Ga, In, Mg, Co and Ni): 42 of 42 pairs go the right way. This met our marks. The order within either group wasn't tested.", "Which way HfO2's phases move with more Y, Sr, Ba, Mg or Ce, against experiment: 5 of 6 go the right way. This met our marks. The wrong one is Mg's.", "Other dopants weren't checked, nor the effects of vacancies or strain.", "VASP's r²SCAN+rVV10 differs by 6% on 23 energies (of 36 meV per formula unit on average).", "In undoped crystals, on 33 energies (of 47 meV per formula unit on average), the differences from the RPA are 6% for r²SCAN+rVV10, 33% for r²SCAN, 13% for PBEsol, 35% for LDA and 50% for HSE06.", "A doped cell's stress-free phases are searched twice, the second time harder. So a lower form may remain.", "Another quasi-random arrangement of the dopants changed 84 energies between phases by 24% on average, and 28 meV per formula unit at most."], "doubts": ["Some of these results are doubtful; see the notes after them."], "energy_over_the_polar_phase_meV_per_formula_unit": {"monoclinic (P2₁/c)": {"r²SCAN+rVV10": 9.1, "PBEsol": -12.6, "LDA": -0.2, "HSE06": -23.0, "methods_agree_on_the_sign": "no among these, but the polar phase isn't kept in r²SCAN"}, "antipolar orthorhombic (Pbca)": {"r²SCAN+rVV10": -6.0, "PBEsol": -3.6, "LDA": -6.5, "HSE06": 2.8, "methods_agree_on_the_sign": "no among these, but the polar phase isn't kept in r²SCAN"}, "tetragonal (P4₂/nmc)": {"r²SCAN+rVV10": -27.0, "PBEsol": -25.0, "LDA": -28.3, "HSE06": -32.8, "methods_agree_on_the_sign": "yes among these, but the polar phase isn't kept in r²SCAN"}}, "lowest_of_these": {"r²SCAN+rVV10": "tetragonal", "PBEsol": "tetragonal", "LDA": "tetragonal", "HSE06": "tetragonal"}, "r²SCAN+rVV10_over_the_polar_phase_in_two_other_quasi_random_arrangements_searched_once_meV_per_formula_unit": [{"monoclinic": -20.4, "antipolar": -13.5, "Pbcn": -9.8}, "no polar phase was found"], "changes": {"from": "HfO2, stress-free", "the monoclinic (P2₁/c) phase's energy over the polar phase's, in meV per formula unit": {"r²SCAN+rVV10": 53.3, "PBEsol": 48.2, "LDA": 49.4, "HSE06": 46.3, "methods_agree_on_the_sign": "yes among these, but the polar phase isn't kept in r²SCAN"}, "the antipolar orthorhombic (Pbca) phase's energy over the polar phase's, in meV per formula unit": {"r²SCAN+rVV10": 13.8, "PBEsol": 13.1, "LDA": 12.1, "HSE06": 16.2, "methods_agree_on_the_sign": "yes among these, but the polar phase isn't kept in r²SCAN"}, "the tetragonal (P4₂/nmc) phase's energy over the polar phase's, in meV per formula unit": {"r²SCAN+rVV10": -108.3, "PBEsol": -100.3, "LDA": -96.6, "HSE06": -110.0, "methods_agree_on_the_sign": "yes among these, but the polar phase isn't kept in r²SCAN"}, "the polar phase's gap, in eV": {"r²SCAN+rVV10": -1.57, "PBEsol": -1.36, "LDA": -1.39, "HSE06": -1.63, "methods_agree_on_the_sign": "yes among these, but the polar phase isn't kept in r²SCAN"}, "the polar phase's last filled and first empty levels, in eV": {"HSE06": [0.14, -1.5]}}, "phases": {"polar orthorhombic (Pca2₁)": {"search": "PET-MAD relaxed 27 starts, of which 0 kept this phase, and r²SCAN+rVV10 refined 2.", "r²SCAN+rVV10": {"a_b_c_A": [5.289, 5.092, 5.116], "volume_per_cation_site_A3": 34.45, "by_element": {"La": {"coordination": 6.8, "bond_A": 2.371, "bader_charge_e": 2.14}, "Hf": {"coordination": 6.6, "bond_A": 2.136, "bader_charge_e": 2.73}, "Nb": {"coordination": 6.0, "bond_A": 2.02, "bader_charge_e": 2.86}, "O": {"coordination": 3.1, "bond_A": 2.128, "bader_charge_e": -1.33}}, "mean_anion_shifts_from_fluorite_A": {"tetragonal_along_a": 0.359, "polar_along_c": 0.276, "antipolar_along_c": 0.271}, "rms_shift_from_the_pure_phase_A": 0.17}, "PBEsol": {"a_b_c_A": [5.282, 5.087, 5.115]}, "LDA": {"a_b_c_A": [5.222, 5.049, 5.066]}, "gap_eV": {"r²SCAN+rVV10": 3.41, "PBEsol": 3.02, "LDA": 2.98, "HSE06": 4.51}}, "monoclinic (P2₁/c)": {"search": "PET-MAD relaxed 51 starts, of which 51 kept this phase, and r²SCAN+rVV10 refined 2.", "r²SCAN+rVV10": {"a_b_c_A": [5.379, 5.168, 5.214], "angles_deg": [90.0, 90.0, 98.8], "volume_per_cation_site_A3": 35.8, "by_element": {"La": {"coordination": 6.6, "bond_A": 2.347, "bader_charge_e": 2.13}, "Hf": {"coordination": 6.6, "bond_A": 2.129, "bader_charge_e": 2.72}, "Nb": {"coordination": 5.9, "bond_A": 2.025, "bader_charge_e": 2.86}, "O": {"coordination": 3.2, "bond_A": 2.129, "bader_charge_e": -1.33}}}, "r²SCAN": {"a_b_c_A": [5.401, 5.186, 5.223], "angles_deg": [90.0, 90.0, 99.0]}, "PBEsol": {"a_b_c_A": [5.315, 5.157, 5.246], "angles_deg": [90.0, 90.0, 99.3]}, "LDA": {"a_b_c_A": [5.233, 5.104, 5.214], "angles_deg": [90.0, 90.0, 99.0]}, "gap_eV": {"r²SCAN+rVV10": 3.18, "r²SCAN": 3.23, "PBEsol": 2.72, "LDA": 2.66, "HSE06": 4.27}, "last_filled_and_first_empty_levels'_shifts_from_the_polar_phase_eV": {"HSE06": [0.09, -0.16]}}, "antipolar orthorhombic (Pbca)": {"search": "PET-MAD relaxed 51 starts, of which 51 kept this phase, and r²SCAN+rVV10 refined 2.", "r²SCAN+rVV10": {"a_b_c_A": [5.265, 5.063, 5.117], "volume_per_cation_site_A3": 34.1, "by_element": {"La": {"coordination": 6.8, "bond_A": 2.367, "bader_charge_e": 2.14}, "Hf": {"coordination": 6.8, "bond_A": 2.141, "bader_charge_e": 2.73}, "Nb": {"coordination": 6.4, "bond_A": 2.042, "bader_charge_e": 2.86}, "O": {"coordination": 3.2, "bond_A": 2.134, "bader_charge_e": -1.33}}}, "r²SCAN": {"a_b_c_A": [5.278, 5.077, 5.136]}, "PBEsol": {"a_b_c_A": [5.26, 5.06, 5.114]}, "LDA": {"a_b_c_A": [5.216, 5.02, 5.066]}, "gap_eV": {"r²SCAN+rVV10": 3.04, "r²SCAN": 3.07, "PBEsol": 2.67, "LDA": 2.63, "HSE06": 4.12}, "last_filled_and_first_empty_levels'_shifts_from_the_polar_phase_eV": {"HSE06": [0.13, -0.26]}}, "tetragonal (P4₂/nmc)": {"search": "PET-MAD relaxed 51 starts, of which 51 kept this phase, and r²SCAN+rVV10 refined 6.", "r²SCAN+rVV10": {"a_b_c_A": [5.144, 5.216, 5.135], "volume_per_cation_site_A3": 34.44, "by_element": {"La": {"coordination": 7.9, "bond_A": 2.426, "bader_charge_e": 2.16}, "Hf": {"coordination": 6.6, "bond_A": 2.142, "bader_charge_e": 2.74}, "Nb": {"coordination": 4.5, "bond_A": 1.925, "bader_charge_e": 2.83}, "O": {"coordination": 3.0, "bond_A": 2.123, "bader_charge_e": -1.34}}, "rms_shift_from_the_pure_phase_A": 0.25, "share_of_Hf_and_Zr_with_eight_bonds_of_those_that_vacancies_allow": 0.71}, "r²SCAN": {"a_b_c_A": [5.159, 5.298, 5.14]}, "PBEsol": {"a_b_c_A": [5.14, 5.201, 5.129]}, "LDA": {"a_b_c_A": [5.097, 5.14, 5.087]}, "gap_eV": {"r²SCAN+rVV10": 3.57, "r²SCAN": 3.5, "PBEsol": 3.17, "LDA": 3.12, "HSE06": 4.69}, "last_filled_and_first_empty_levels'_shifts_from_the_polar_phase_eV": {"HSE06": [-0.06, 0.12]}}, "non-polar orthorhombic (Pbcn)": {"search": "PET-MAD relaxed 51 starts, of which 51 kept this phase, and r²SCAN+rVV10 refined 3.", "not_found": "In r²SCAN+rVV10 it relaxed to a structure nearer to the tetragonal phase. It ended 0.32 Å rms from the pure tetragonal phase, with 0 atoms over 0.7 Å from its sites, and 16% of the way to the polar phase. That end lies at -1.4 meV per formula unit from the polar phase."}}, "r²SCAN+rVV10_structure_of_the_polar_phase": {"cell_A": [[10.577, 0.0, 0.0], [0.0, 10.185, 0.0], [0.0, 0.0, 10.232]], "fractional_positions": {"La": "0.0057 0.0021 0.0065; 0.4933 0.2479 0.2571; 0.5098 0.5005 0.5039; 0.7526 0.7498 0.9926", "Hf": "0.0196 0.0045 0.5007; 0.9905 0.2448 0.2552; 0.9879 0.2427 0.7528; 0.0124 0.5068 0.9997; 0.0200 0.5040 0.5004; 0.9853 0.7396 0.2556; 0.9866 0.7379 0.7408; 0.2384 0.0093 0.2495; 0.2339 0.0089 0.7519; 0.2632 0.2393 0.9963; 0.2658 0.2315 0.5061; 0.2311 0.5085 0.7593; 0.2676 0.7438 0.0056; 0.2644 0.7442 0.5026; 0.5176 0.0209 0.9968; 0.5155 0.0044 0.4986; 0.4796 0.2392 0.7453; 0.5115 0.5069 0.9943; 0.4882 0.7436 0.2506; 0.7384 0.0086 0.2517; 0.7387 0.0115 0.7429; 0.7617 0.2496 0.9989; 0.7710 0.2342 0.4955; 0.7691 0.7375 0.4966", "Nb": "0.2314 0.5120 0.2471; 0.4755 0.7506 0.7549; 0.7369 0.5117 0.2419; 0.7365 0.5031 0.7481", "O": "0.1386 0.1579 0.1361; 0.1191 0.1401 0.3781; 0.1334 0.1403 0.6265; 0.1267 0.1546 0.8691; 0.0669 0.4190 0.1901; 0.1970 0.4058 0.4210; 0.0683 0.4067 0.6767; 0.1782 0.4105 0.9337; 0.1403 0.6399 0.1279; 0.1140 0.6383 0.3774; 0.1407 0.6377 0.6245; 0.1104 0.6399 0.8758; 0.0868 0.8960 0.1974; 0.1861 0.9070 0.4362; 0.0713 0.9064 0.6764; 0.1989 0.9040 0.9229; 0.3743 0.1029 0.1184; 0.3643 0.0854 0.3825; 0.3812 0.0934 0.6304; 0.3695 0.1072 0.8732; 0.3072 0.3650 0.1744; 0.4450 0.2932 0.4792; 0.3138 0.3427 0.6865; 0.4265 0.3435 0.9311; 0.3872 0.6060 0.1277; 0.3504 0.6117 0.3662; 0.3851 0.6209 0.6443; 0.3570 0.6110 0.8822; 0.3290 0.8434 0.1758; 0.4373 0.8310 0.4332; 0.3185 0.8411 0.6837; 0.4417 0.8388 0.9214; 0.6419 0.1327 0.1178; 0.6323 0.1278 0.3833; 0.6342 0.1374 0.6259; 0.6086 0.1670 0.8781; 0.5887 0.4139 0.1556; 0.6915 0.3915 0.3963; 0.5792 0.4037 0.7045; 0.6910 0.4237 0.9262; 0.6285 0.6357 0.1350; 0.6295 0.6466 0.3686; 0.6550 0.6346 0.6309; 0.5948 0.6353 0.8588; 0.5785 0.9010 0.1674; 0.6823 0.9008 0.4270; 0.5639 0.8925 0.6752; 0.6750 0.9378 0.9108; 0.8751 0.1311 0.1376; 0.8741 0.1013 0.3785; 0.8893 0.1126 0.6240; 0.8522 0.1242 0.8648; 0.8242 0.3618 0.1757; 0.9389 0.3359 0.4340; 0.8168 0.3517 0.6737; 0.9368 0.3374 0.9328; 0.8864 0.6056 0.1289; 0.8652 0.5976 0.3705; 0.8916 0.6052 0.6153; 0.8687 0.5829 0.8579; 0.8415 0.8590 0.1831; 0.9374 0.8332 0.4333; 0.8181 0.8446 0.6716; 0.9368 0.8254 0.9045"}}, "notes_on_the_results": {"doubts": ["In r²SCAN, the polar phase relaxed to a structure nearer to the Pbcn phase. It ended 0.21 Å rms from the pure Pbcn phase, with 1 atom over 0.7 Å from its sites, and 14% of the way to the polar phase.", "Of the Hf and Zr that could have eight bonds in the tetragonal cell, fewer keep them in r²SCAN (33%) than in r²SCAN+rVV10 (71%). So that cell has distorted there, and part of the difference between the functionals is one of structure."]}, "run_times": ["one phase's search with PET-MAD, and its r²SCAN+rVV10 relaxations in our DFT code, 20 runs (96 atoms): 169 to 1,138 s each on 8 vCPUs (AMD EPYC).", "tighter r²SCAN+rVV10 relaxations of the phases in our DFT code, 13 runs (96 atoms): 75 to 422 s each on 8 vCPUs (AMD EPYC, Intel Xeon).", "r²SCAN+rVV10 single points in our DFT code, with a search for lower electronic states and Bader charges (96 atoms): 1,321 s on 16 vCPUs (AMD EPYC).", "the phases, bands and saddle relaxed again in r²SCAN, in our DFT code, with steps from PET-MAD (96 atoms): 973 s on 8 vCPUs (AMD EPYC).", "tighter r²SCAN relaxations of the phases in our DFT code (96 atoms): 182 s on 8 vCPUs (AMD EPYC).", "r²SCAN single points in our DFT code, with a search for lower electronic states (96 atoms): 175 s on 16 vCPUs (AMD EPYC).", "the phases, bands and saddle relaxed again in PBEsol, in our DFT code, with steps from PET-MAD (96 atoms): 2,685 s on 8 vCPUs (AMD EPYC).", "tighter PBEsol relaxations of the phases in our DFT code (96 atoms): 271 s on 8 vCPUs (AMD EPYC).", "PBEsol single points in our DFT code, with a search for lower electronic states (96 atoms): 175 s on 16 vCPUs (AMD EPYC).", "the phases, bands and saddle relaxed again in LDA, in our DFT code, with steps from PET-MAD (96 atoms): 2,818 s on 8 vCPUs (AMD EPYC).", "tighter LDA relaxations of the phases in our DFT code (96 atoms): 432 s on 8 vCPUs (AMD EPYC).", "LDA single points in our DFT code, with a search for lower electronic states (96 atoms): 146 s on 16 vCPUs (AMD EPYC).", "HSE06 single points in our DFT code, with a search for lower electronic states (96 atoms): 75 s on one H200.", "r²SCAN+rVV10 single points in our DFT code, with a search for lower electronic states (96 atoms): 131 s on 16 vCPUs (AMD EPYC).", "HSE06 single points in our DFT code, with a search for lower electronic states (96 atoms): 86 s on one H100."]}